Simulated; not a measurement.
{"formula": "La5Nb2O12", "space_group": "C2/m", "property": "band gap", "method": {"name": "HSE06, without phonons or spin–orbit coupling", "program": "dft", "known_error": "We have no test on such magnets, and in our tests on 44 magnetic insulators of 3d metals HSE06 missed the measured gap by 0.7 eV on average."}, "notes": ["Whether the gap is direct is judged in the zone of the magnetic cell, which is twice as large as the crystal's primitive cell and folds its bands.", "An atomic sphere holds only a third to three quarters of a 4d or 5d ion's spin.", "The remaining notes are on the crystal's structure and ground state.", "r²SCAN can choose the wrong magnetic order, or give one to a crystal that really has none."], "structure": {"cell": {"a": 12.963, "b": 6.119, "c": 7.856, "beta": 107.49}, "sites": [["La", "2a", 0, 0, 0], ["La", "4i", 0.3078, 0, 0.1408], ["La", "4i", 0.3084, 0, 0.6691], ["Nb", "4h", 0, 0.2334, 0.5], ["O", "4i", 0.0016, 0, 0.6853], ["O", "4i", 0.4989, 0, 0.6722], ["O", "8j", 0.1561, 0.2495, 0.0789], ["O", "8j", 0.1577, 0.261, 0.5776]], "relaxed_in": "r²SCAN", "starting_structure": "a calculated one from the Alexandria database"}, "values": {"band_gap_eV": 1.85, "gap_type": "indirect, but nearly direct", "least_direct_gap_eV": 1.87, "sizes_of_the_largest_moments_within_atomic_spheres_μB": {"Nb": 0.21}}, "ground_state": {"method": "r²SCAN", "program": "dft", "energy_above_hull_meV_per_atom": 12, "band_gap_eV": 1.0, "magnetic_order": "antiferromagnetic"}, "run_times": {"this_property": ["HSE06 single point with band energies (38 atoms, 18 k-points, bands at 5 k-points, spin-polarised): 14 min on 32 vCPUs (AMD EPYC)."]}}